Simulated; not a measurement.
{"formula": "Ag2CdSiSe2S2", "space_group": "C2", "property": "spin–orbit splittings at the band edges", "method": {"name": "r²SCAN with spin–orbit coupling", "program": "dft", "known_error": "In our tests on 11 semiconductors with no atom heavier than tellurium, r²SCAN's split-off energies were typically 5% under the measured ones (in Carrier and Wei, arXiv:cond-mat/0403409), while its gaps are usually too narrow, and its spin splittings have had only one test against measurement (Sakano et al., arXiv:1205.3005)."}, "notes": ["The bands, and so the gap, were made self-consistent with spin–orbit coupling, with no atom moved.", "Coordinates of k are in the reciprocal axes of the conventional cell.", "The remaining notes are on the crystal's structure and ground state.", "r²SCAN puts Cu's and Ag's filled d levels too high, so such a compound's gap is typically 0.6 to 1.1 eV too narrow, and can close."], "structure": {"cell": {"a": 13.063, "b": 5.672, "c": 5.688, "beta": 115.07}, "sites": [["Ag", "4c", 0.2498, 0, 0.288], ["Cd", "2a", 0, 0.5174, 0], ["Si", "2b", 0, 0.0245, 0.5], ["Se", "4c", 0.1207, 0.7952, 0.8347], ["S", "4c", 0.1065, 0.2328, 0.382]], "relaxed_in": "r²SCAN", "starting_structure": "a calculated one from the Open Quantum Materials Database"}, "values": {"r²SCAN_gap_without_the_coupling_eV": 1.1, "r²SCAN_gap_with_the_coupling_eV": 1.08, "valence_top_at": "near k = (0.01, 0.45, −0.5)", "conduction_bottom_at": "Γ", "valence_spin_splitting_meV": 35, "conduction_spin_splitting_meV": 0, "conduction_spin_splitting_coefficient_α_eV_Å": 0.07}, "ground_state": {"method": "r²SCAN", "program": "dft", "energy_above_hull_meV_per_atom": 33, "magnetic_order": "none"}, "notes_on_the_results": {"notes": ["Without the coupling, neither edge is a threefold level that lies clear of the other bands, so no split-off energy is given.", "Spins at the valence edge: the band's two branches lie 35 meV apart, with their spins along [0 1 0]. The edge is a valley away from the k-points at which time reversal makes them meet, so it has no Rashba coefficient. Of such points the band comes nearest to the edge at the zone-boundary point k = (0.5, 0.5, −0.5), 33 meV lower, near which its branches part by 2αk, with α of 0.13 eV Å roughly along [1 2 1], 0.08 roughly along [0 0 1], and next to nothing at right angles to both.", "Spins at the conduction edge: the band's two branches lie within 1 meV of each other. Near Γ they part by 2αk, with a linear coefficient α of 0.07 eV Å roughly across [1 0 1] and next to nothing along it. The spins turn the opposite way to k as k goes round the point, in Dresselhaus's pattern. Their component along any one axis makes up at most 55% of their squared length, with each direction of k weighted by its splitting squared."]}, "run_times": {"this_property": ["r²SCAN+SOC single point with band energies (8 atoms, 48 k-points, with a search for the band edges): 78 s on 16 vCPUs (AMD EPYC)."]}}